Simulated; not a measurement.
{"formula": "Ca5Au2Ge2", "space_group": "Cmce", "property": "relaxed structure and formation energy", "method": {"name": "r²SCAN", "program": "dft", "known_error": "On alloys and other crystals with few anions or none in our tests, it missed measured formation enthalpies by 0.05 eV per atom and volumes by 1.5% on average. Its competing phases and elements may have used any of our builds. Put on one zero, their energies agreed within 0.13 meV per atom in nine of ten, but about one magnetic run in fifty ended in another state."}, "notes": ["A learned potential took the relaxation's first steps, and DFT finished it. No distortion of lower symmetry was looked for, except any that an order of spins or orbitals brings, so the crystal may be unstable against one.", "The values with spin–orbit coupling rest on a further run, with no atom moved. All the others leave it out.", "The hull is built from a list of measured and predicted phases of these elements, in the same method. Most of those were relaxed by a learned potential and then loosely by DFT, which in a few left the potential's cell as it was.", "In our tests the cohesive energies of 22 transition metals missed by 0.4 eV per atom on average, and a compound carries its elements' errors in proportion.", "The states at the Fermi level are averaged over about 0.1 eV.", "A label such as Ca1 counts that element's sites, in the structure's order.", "The formation energy is relative to fcc Ca, fcc Au and diamond Ge.", "Our list of phases has no other structure of this formula, so none was compared."], "values": {"formation_energy_eV_per_atom": -0.732, "energy_above_hull_meV_per_atom": 57, "cohesive_energy_eV_per_atom": 3.51, "band_gap_eV": 0.0, "states_at_fermi_level_per_eV_per_atom": 0.49, "unenhanced_sommerfeld_coefficient_mJ_per_K2_per_mol_of_atoms": 1.16, "density_g_per_cm3": 5.21, "volume_Å3_per_atom": 26.17, "magnetic_order": "none", "formation_energy_with_spin_orbit_eV_per_atom": -0.734, "band_gap_with_spin_orbit_eV": 0.0, "states_at_fermi_level_with_spin_orbit_per_eV_per_atom": 0.47, "dimensions_of_bonding": 3, "is_polar": false, "nearest_neighbours_Å": {"Ge–Ge": 2.59, "Ca–Au": 3.05, "Ca–Ge": 3.1}, "neighbours": {"Ca1": "4 Ge (2 at 3.10 and 2 at 3.11 Å), 2 Au at 3.23 Å and 8 Ca (4 at 3.56 and 4 at 3.60 Å)", "Ca2": "3 Au (1 at 3.05 and 2 at 3.10 Å), 3 Ge (2 at 3.13 and 1 at 3.14 Å) and 4 Ca at 3.56 to 3.82 Å", "Au": "7 Ca (2 at 3.05, 4 at 3.10 and 1 at 3.23 Å)", "Ge": "1 Ge at 2.59 Å and 8 Ca at 3.10 to 3.14 Å"}, "lowest_mixture_of_other_formulas": [{"formula": "CaAu", "space_group": "P2_1/m", "share_of_atoms": 0.444, "formation_energy_eV_per_atom": -0.853, "structure_is_by_analogy": true}, {"formula": "Ca2Ge", "space_group": "Pnma", "share_of_atoms": 0.333, "formation_energy_eV_per_atom": -0.723, "structure_is_from": "the Materials Project"}, {"formula": "CaGe", "space_group": "Cmcm", "share_of_atoms": 0.222, "formation_energy_eV_per_atom": -0.757, "structure_is_from": "the Materials Project"}], "energy_above_that_mixture_meV_per_atom": 57}, "structure": {"cell": {"a": 15.595, "b": 7.751, "c": 7.795}, "sites": [["Ca", "4a", 0, 0, 0], ["Ca", "16g", 0.1364, 0.1756, 0.3284], ["Au", "8d", 0.2072, 0, 0], ["Ge", "8f", 0, 0.1176, 0.618]], "relaxed_in": "r²SCAN", "before_relaxation": {"source": "a calculated one from the Alexandria database", "space_group": "Cmce", "cell": {"a": 15.726, "b": 7.801, "c": 7.84}, "sites": [["Ca", "4a", 0, 0, 0], ["Ca", "16g", 0.1363, 0.1751, 0.3286], ["Au", "8d", 0.2073, 0, 0], ["Ge", "8f", 0, 0.1186, 0.619]]}}, "notes_on_the_results": {"notes": ["No lower state came from starting with parallel or opposed spins."]}, "run_times": {"relaxation_and_ground_state": ["The learned potential PET-MAD, first guess at the structure, which DFT may not use (18 atoms): 15 s on 4 vCPUs (AMD EPYC).", "r²SCAN single point, 2 runs (18 atoms): 26 s (90 k-points, light settings) and 38 s (3×3×3 k-mesh, spin-polarised) on 4 vCPUs (Intel Xeon).", "r²SCAN single point, 8 runs (18 atoms): from 13 s (200 k-points) to 57 s (90 k-points, spin-polarised, light settings) on 16 vCPUs (Intel Xeon), summing to 3.8 min.", "r²SCAN relaxation (18 atoms, 90 k-points, 5 steps): 26 s on 16 vCPUs (Intel Xeon).", "r²SCAN single point with band energies (18 atoms, 90 k-points, bands at 122 k-points): 39 s on 16 vCPUs (Intel Xeon).", "r²SCAN single point with density of states (18 atoms, 48 k-points, 384-point k-mesh for the density of states): 21 s on 16 vCPUs (Intel Xeon).", "r²SCAN+SOC single point with density of states (18 atoms, 48 k-points, 384-point k-mesh for the density of states): 80 s on 16 vCPUs (Intel Xeon).", "Together these used 1.8 vCPU-hours."]}}